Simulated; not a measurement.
{"film": "amorphous ZrO₂", "guest": "V", "charge": "+3", "method": "Plane-wave PAW DFT in our DFT code, at Γ, in fixed periodic cells with one added atom of the guest. Many starts were proposed by a learned potential, and r²SCAN found every structure here, with a cutoff of 330 eV, coarse grids and a held total spin. Energies are single points at those structures, with a free spin and the program's search for lower electronic states, in r²SCAN, r²SCAN+rVV10 and PBEsol at 570 eV, and in HSE06 and DD-PBE0 at 510 eV. (The cutoffs are smooth, and the program's warnings quote their upper ends, 10% higher.) Another method may prefer another site, spin or path than r²SCAN's. DD-PBE0 is PBE0 with 1/ε∞ of exact exchange, here 0.22. A full shell with a wide gap was tested for a magnetic state only in r²SCAN. There is no spin–orbit coupling, and no thermal or zero-point term. A cell's highest filled and lowest empty Kohn–Sham levels are given where they lie at the guest, shifted for its images, which can put them outside the gap.", "cells": "The film is modelled by 6 periodic cells, with no surface, which were chosen from 12 for a low energy and a wide gap. First the learned potential PET-MAD-S 1.6 quenched them from the melt at a median rate of about 70 K/ps, with springs to keep hot anions from pairing. r²SCAN, in an earlier build of our DFT code, then aged each by keeping whichever of over 100 local disturbances lowered it, and r²SCAN+rVV10 relaxed it to zero stress. This record uses 3 of them.", "check_against_measurements": "This film and charge haven't been checked. In the method's main check, which it missed, singly charged ions' barriers in SiO₂ and As₂Se₃ were about a quarter too low. Six looser comparisons were from 56% too low to 31% too high, and four disputed or doubtful measurements were missed by factors of 2 to 9.", "known_errors": "Cells' barriers scatter by a median 21% of their mean. A missed chain leaves a barrier too high, and a missed site too low. Searched twice as hard from another seed, 11 barriers under 2.8 eV moved by a mean of 7% (37% at worst). Higher ones are usually too high: 11 moved by a mean of 12% (39% at worst), mostly downwards. The RPA, at r²SCAN's structures, differed from 113 full shells' barriers by a mean of 4%, and VASP's r²SCAN from 14 barriers by 1%. In cells four times as large, 9 barriers at charge +1 moved by a mean of 1.4%, and 3 other saddles weren't found again. Real films have rarer and deeper traps, and other defects, than a few small cells do.", "film_alone": {"atoms_in_a_cell": {"O": 72, "Zr": 36}, "density_g_per_cm3": 5.51, "r²SCAN_permittivity_at_Γ_as_a_median_of_three_cells": {"static": 21.48, "optical": 4.61}, "gap_at_Γ_eV": {"r²SCAN": 4.1, "r²SCAN+rVV10": 4.09, "PBEsol": 3.59, "HSE06": 5.17, "DD-PBE0": 5.66}}, "definitions": "A cell's barrier is the highest top on the lowest chain of hops found that takes the guest from its lowest site to a site at least 10 Å away, and counts from the lowest site. The search, in r²SCAN, pulled the guest from the low sites in many directions, ran elastic bands between some of them, converged the saddles that mattered, and relaxed to both sides of each. The other methods were run only at the first site and r²SCAN's one or two highest tops, so they can miss their own highest. It's that atom's own barrier, with no field and no other defect. The charge is the whole cell's, and the barrier has no correction for its images. The film's strain energy is that of its atoms as they stand, with the guest taken away, over the untouched film. Its lasting change compares the last site with the first, each emptied and relaxed. Two of the film's atoms count as bonded up to 0.33 Å over their covalent radii's sum, unless both are Si, Ge, B or P and they share two or more N, O or C neighbours. A bond is listed as broken or made only if their distance also changes by over 0.5 Å, and a metal's contacts with metals, Si or Ge aren't listed.", "this_charge's_mean_energy_over_the_stablest_at_mid-gap_eV": {"r²SCAN": 0.0, "HSE06": 0.0}, "mean_barrier_eV": {"r²SCAN": 3.54, "r²SCAN+rVV10": 3.55, "PBEsol": 3.12, "HSE06": 3.53, "DD-PBE0": 3.52}, "methods_spread_percent_of_r²SCAN's": 12, "methods_agree_on_the_cells'_order": true, "rates": {"about": "log₁₀ of the rate a second of such a move, from each method's mean barrier, with an assumed prefactor of 10¹³ a second, no field, and the film and the charge unchanged. An error of 0.2 eV is 1.5 powers of ten at 400 °C.", "100 °C": {"r²SCAN": -34.8, "r²SCAN+rVV10": -34.9, "PBEsol": -29.1, "HSE06": -34.7, "DD-PBE0": -34.5, "r²SCAN's_slowest_and_fastest_cells": [-41.7, -26.5]}, "400 °C": {"r²SCAN": -13.5, "r²SCAN+rVV10": -13.6, "PBEsol": -10.4, "HSE06": -13.4, "DD-PBE0": -13.4, "r²SCAN's_slowest_and_fastest_cells": [-17.3, -8.9]}}, "by_cell": {"cell 1": {"search": "5 paths that a learned potential proposed, 254 pulls and 16 bands met 117 sites and 20 converged saddles, in 8,729 force calls, of which the last 4,732 gained little or nothing.", "barrier_eV": {"r²SCAN": 2.92, "r²SCAN+rVV10": 2.91, "PBEsol": 2.73, "HSE06": 3.04, "DD-PBE0": 3.01}, "r²SCAN": {"lowest_site": {"film's_bonds_changed": {"broken": {"Zr–O": 1}}, "neighbours_Å": "O 1.86, O 1.89, O 1.97, O 2.06, O 2.20", "guest's_Bader_charge_e": 1.89, "cell's_moment_μB": 2.0, "guest's_Hirshfeld_moment_μB": 1.72, "highest_filled_level": {"over_the_film's_valence_edge_eV": 1.45, "share_on_the_guest": 0.73}, "lowest_empty_level": {"over_the_film's_valence_edge_eV": 2.71, "share_on_the_guest": 0.67}, "film's_strain_energy_eV": 4.01, "atoms_within_3.6_Å_of_the_guest_xyz": "O -0.23 1.75 -0.59; O -1.22 -1.45 -0.09; O 1.45 -1.13 0.71; O -1.13 0.63 1.60; O -0.03 -0.25 -2.18; O 2.31 1.20 1.25; Zr -2.16 -1.24 1.89; Zr 0.31 -3.12 0.22; O -2.84 1.29 -0.63; Zr -1.65 2.66 0.65; Zr 3.25 -0.20 -0.06; Zr -2.07 0.49 -2.47; O 2.61 1.54 -1.34; O 0.99 -2.76 -1.74"}, "highest_top": {"distance_from_the_lowest_site_Å": 10.2, "film's_bonds_changed_since_then": {"made": {"Zr–O": 1}}, "neighbours_Å": "O 1.97, O 1.97, O 1.98, O 2.19, O 2.22, O 2.24", "guest's_Bader_charge_e": 1.86, "cell's_moment_μB": 2.0, "guest's_Hirshfeld_moment_μB": 1.72, "highest_filled_level": {"over_the_film's_valence_edge_eV": 0.58, "share_on_the_guest": 0.7}, "lowest_empty_level": {"over_the_film's_valence_edge_eV": 1.78, "share_on_the_guest": 0.75}, "film's_strain_energy_eV": 5.5, "atoms_within_3.6_Å_of_the_guest_xyz": "O 1.90 0.22 -0.47; O 0.49 1.39 1.31; O -0.34 1.16 -1.57; O -0.03 -1.97 0.97; O -1.06 -1.34 -1.42; O -1.90 1.07 0.50; Zr -0.69 2.73 -0.11; Zr -2.65 -0.02 -1.12; O 0.25 -0.48 3.09; Zr 2.62 -1.73 -0.48; O -2.81 -1.35 0.71; Zr -1.52 -1.42 2.46; Zr 2.67 1.41 1.26; O 1.21 -2.75 -1.49; Zr -0.76 -3.23 -0.58; Zr 1.82 1.93 -2.26; O 1.17 3.26 -0.84"}, "hops": [{"top_eV": 2.19, "neighbours_at_the_top_Å": "O 1.84, O 1.86, O 2.00, O 2.08, O 2.62, O 2.64", "next_site_eV": 1.59, "guest_moves_Å": 2.6, "film's_largest_move_Å": 0.9}, {"top_eV": 2.82, "neighbours_at_the_top_Å": "O 1.92, O 1.94, O 1.99, O 1.99, O 2.04, O 2.52, O 2.74", "next_site_eV": 2.26, "neighbours_there_Å": "O 1.82, O 1.88, O 1.92, O 2.00, O 2.04", "guest_moves_Å": 2.3, "film's_largest_move_Å": 1.3, "lesser_sites_passed": 5}, {"top_eV": 2.57, "top_is": "the highest point of a pull or a band, as no saddle converged", "next_site_eV": 1.52, "neighbours_there_Å": "O 1.92, O 2.06, O 2.07, O 2.09, O 2.16, O 2.23, O 2.33", "guest_moves_Å": 1.4, "film's_largest_move_Å": 1.4}, {"top_eV": 2.81, "neighbours_at_the_top_Å": "O 1.81, O 1.85, O 1.90, O 1.91, O 2.44", "next_site_eV": 1.3, "neighbours_there_Å": "O 1.89, O 1.92, O 1.95, O 2.06, O 2.07, O 2.24", "guest_moves_Å": 2.8, "film's_largest_move_Å": 2.5, "lesser_sites_passed": 4}, {"top_eV": 2.18, "neighbours_at_the_top_Å": "O 1.86, O 1.90, O 1.99, O 2.00, O 2.52, O 2.60", "next_site_eV": 1.41, "neighbours_there_Å": "O 1.89, O 1.89, O 1.91, O 1.99, O 2.07", "guest_moves_Å": 2.2, "film's_largest_move_Å": 1.0, "lesser_sites_passed": 2}, {"top_eV": 2.92, "neighbours_at_the_top_Å": "O 1.97, O 1.97, O 1.98, O 2.19, O 2.22, O 2.24", "next_site_eV": 2.09, "neighbours_there_Å": "O 1.87, O 1.92, O 1.97, O 1.98, O 2.11", "guest_moves_Å": 2.9, "film's_largest_move_Å": 0.7, "lesser_sites_passed": 3}], "film's_bonds_changed_at_the_end": {"broken": {"Zr–O": 2}, "made": {"Zr–O": 2}}, "lasting_change_in_the_film_eV": 0.0}}, "cell 2": {"search": "4 paths that a learned potential proposed, 186 pulls and 12 bands met 135 sites and 20 converged saddles, in 9,320 force calls, of which the last 5,078 gained little or nothing.", "barrier_eV": {"r²SCAN": 4.05, "r²SCAN+rVV10": 4.1, "PBEsol": 3.38, "HSE06": 3.83, "DD-PBE0": 3.86}, "r²SCAN": {"lowest_site": {"film's_bonds_changed": {"broken": {"Zr–O": 4}, "made": {"Zr–O": 5}}, "guest's_Bader_charge_e": 1.95, "cell's_moment_μB": 2.0, "guest's_Hirshfeld_moment_μB": 1.79, "highest_filled_level": {"over_the_film's_valence_edge_eV": 1.57, "share_on_the_guest": 0.76}, "lowest_empty_level": {"over_the_film's_valence_edge_eV": 2.78, "share_on_the_guest": 0.75}, "film's_strain_energy_eV": 4.67}, "highest_top": {"distance_from_the_lowest_site_Å": 2.4, "film's_bonds_changed_since_then": {"broken": {"Zr–O": 7}, "made": {"Zr–O": 5}}, "neighbours_Å": "O 1.89, O 1.90, O 2.06, O 2.10, O 2.12, O 2.12", "guest's_Bader_charge_e": 1.86, "cell's_moment_μB": 2.0, "guest's_Hirshfeld_moment_μB": 1.66, "highest_filled_level": {"over_the_film's_valence_edge_eV": 1.67, "share_on_the_guest": 0.7}, "lowest_empty_level": {"over_the_film's_valence_edge_eV": 3.16, "share_on_the_guest": 0.61}, "film's_strain_energy_eV": 8.23}, "hops": [{"neighbours_at_the_top_Å": "O 1.89, O 1.90, O 2.06, O 2.10, O 2.12, O 2.12", "guest_moves_Å": 2.7, "film's_largest_move_Å": 3.0, "lesser_sites_passed": 3}, {"neighbours_there_Å": "O 1.88, O 1.88, O 1.94, O 1.96, O 2.16, O 2.69", "guest_moves_Å": 1.5, "film's_largest_move_Å": 1.0, "lesser_sites_passed": 1}, {"neighbours_at_the_top_Å": "O 1.82, O 1.93, O 1.99, O 2.01, O 2.08, O 2.77", "neighbours_there_Å": "O 1.94, O 1.95, O 1.96, O 2.05, O 2.11, O 2.18", "guest_moves_Å": 2.5, "film's_largest_move_Å": 1.0, "lesser_sites_passed": 3}, {"neighbours_at_the_top_Å": "O 1.86, O 1.94, O 1.97, O 2.08, O 2.09, O 2.50", "neighbours_there_Å": "O 1.88, O 1.95, O 2.03, O 2.06, O 2.10, O 2.14, Zr 2.65", "guest_moves_Å": 2.1, "film's_largest_move_Å": 1.3, "lesser_sites_passed": 5}, {"neighbours_at_the_top_Å": "O 1.81, O 1.86, O 1.91, O 1.97, O 2.65, O 2.67", "neighbours_there_Å": "O 1.82, O 1.99, O 1.99, O 2.02, O 2.06, O 2.11", "guest_moves_Å": 1.7, "film's_largest_move_Å": 0.9}, {"neighbours_at_the_top_Å": "O 1.86, O 1.87, O 1.91, O 1.95, O 2.78", "neighbours_there_Å": "O 1.89, O 1.94, O 2.11, O 2.14, O 2.14, O 2.19", "guest_moves_Å": 2.7, "film's_largest_move_Å": 1.3, "lesser_sites_passed": 3}], "film's_bonds_changed_at_the_end": {"broken": {"Zr–O": 4}, "made": {"Zr–O": 4}}, "lasting_change_in_the_film_eV": -0.99}}, "cell 3": {"search": "20 paths that a learned potential proposed, 726 pulls and 20 bands met 323 sites and 80 converged saddles, in 29,096 force calls, of which the last 5,189 gained little or nothing. It had gone on from a lower site that was found after it first ended.", "barrier_eV": {"r²SCAN": 3.65, "r²SCAN+rVV10": 3.64, "PBEsol": 3.24, "HSE06": 3.7, "DD-PBE0": 3.69}, "r²SCAN": {"lowest_site": {"film's_bonds_changed": {"broken": {"Zr–O": 17}, "made": {"Zr–O": 19}}, "neighbours_Å": "O 1.93, O 1.94, O 2.02, O 2.04, O 2.07, O 2.47", "guest's_Bader_charge_e": 1.92, "cell's_moment_μB": 2.0, "guest's_Hirshfeld_moment_μB": 1.74, "highest_filled_level": {"over_the_film's_valence_edge_eV": 1.56, "share_on_the_guest": 0.73}, "lowest_empty_level": {"over_the_film's_valence_edge_eV": 2.85, "share_on_the_guest": 0.75}, "film's_strain_energy_eV": 4.54, "atoms_within_3.6_Å_of_the_guest_xyz": "O -0.50 -0.02 -1.86; O 1.00 0.18 1.65; O -0.59 -1.78 0.76; O 1.61 -0.93 -0.83; O -1.58 0.68 1.15; O 0.33 2.35 -0.70; Zr -1.43 1.88 -1.90; Zr 0.63 -1.79 -2.41; Zr -0.28 1.42 2.81; Zr -2.37 -1.19 1.82; Zr 0.87 -1.97 2.65; O -3.13 0.72 -1.51"}, "highest_top": {"distance_from_the_lowest_site_Å": 2.5, "film's_bonds_changed_since_then": {"broken": {"Zr–O": 6}, "made": {"Zr–O": 5}}, "neighbours_Å": "O 1.81, O 1.95, O 1.96, O 1.97, O 2.71", "guest's_Bader_charge_e": 1.87, "cell's_moment_μB": 2.0, "guest's_Hirshfeld_moment_μB": 1.7, "highest_filled_level": {"over_the_film's_valence_edge_eV": 1.26, "share_on_the_guest": 0.67}, "lowest_empty_level": {"over_the_film's_valence_edge_eV": 2.58, "share_on_the_guest": 0.7}, "film's_strain_energy_eV": 6.29}, "hops": [{"top_eV": 2.6, "neighbours_at_the_top_Å": "O 1.81, O 1.89, O 1.90, O 2.28, O 2.67", "next_site_eV": 1.09, "neighbours_there_Å": "O 1.88, O 1.96, O 1.99, O 2.13, O 2.20, O 2.31", "guest_moves_Å": 2.0, "film's_largest_move_Å": 2.1, "lesser_sites_passed": 1}, {"top_eV": 2.17, "top_is": "the highest point of a pull or a band, as no saddle converged", "neighbours_at_the_top_Å": "O 1.81, O 1.90, O 1.92, O 2.39, O 2.44", "next_site_eV": 0.88, "neighbours_there_Å": "O 1.93, O 1.93, O 1.95, O 2.00, O 2.13", "guest_moves_Å": 1.8, "film's_largest_move_Å": 1.0}, {"top_eV": 3.65, "neighbours_at_the_top_Å": "O 1.81, O 1.95, O 1.96, O 1.97, O 2.71", "next_site_eV": 2.36, "neighbours_there_Å": "O 1.84, O 1.91, O 1.93, O 2.09, O 2.18", "guest_moves_Å": 3.9, "film's_largest_move_Å": 0.8, "lesser_sites_passed": 1}, {"top_eV": 3.14, "neighbours_at_the_top_Å": "O 1.87, O 1.93, O 1.94, O 1.94, O 2.68", "next_site_eV": 2.22, "neighbours_there_Å": "O 1.92, O 1.93, O 1.96, O 2.12, O 2.13, O 2.19", "guest_moves_Å": 2.2, "film's_largest_move_Å": 0.5, "lesser_sites_passed": 1}, {"top_eV": 3.52, "neighbours_at_the_top_Å": "O 1.80, O 1.86, O 1.88, O 2.20", "next_site_eV": 1.44, "neighbours_there_Å": "O 1.83, O 1.92, O 1.96, O 1.96, O 2.39", "guest_moves_Å": 3.2, "film's_largest_move_Å": 0.7, "lesser_sites_passed": 1}, {"top_eV": 2.14, "neighbours_at_the_top_Å": "O 1.81, O 1.86, O 1.94, O 2.66, O 2.67", "next_site_eV": 1.12, "neighbours_there_Å": "O 1.91, O 1.91, O 1.98, O 1.98, O 2.20", "guest_moves_Å": 3.4, "film's_largest_move_Å": 1.0, "lesser_sites_passed": 3}], "film's_bonds_changed_at_the_end": {"broken": {"Zr–O": 6}, "made": {"Zr–O": 5}}, "lasting_change_in_the_film_eV": 0.83}}}, "doubts": ["Some of these results are doubtful; see the notes after them."], "notes_on_the_results": {"doubts": ["In the single step over the highest top in cell 2, one of the film's atoms moves 1.7 Å, and the guest only 0.5 Å. That may be what frees the guest, or a lower chain may avoid it.", "In cell 3 the guest leaves the film damaged, so a lower way probably exists, which may be a collective one."]}, "run_times": ["further relaxations at one charge, in r²SCAN at the searches' cutoff, in our DFT code, 3 runs (109 atoms): 135 to 148 s each on one H100.", "a stretch of the search for hops, in r²SCAN at the searches' cutoff, in our DFT code, 8 runs (109 atoms): 803 to 3,273 s each on one H100.", "searches for saddles and their ends with a learned potential, and not DFT, 8 runs (109 atoms): 338 to 779 s each on one shared H100.", "saddles from proposed paths, in r²SCAN at the searches' cutoff, in our DFT code, 4 runs (109 atoms): 141 to 556 s each on one H100.", "single points in r²SCAN, with the search for lower states, in our DFT code, 12 runs (108 to 109 atoms): 163 to 1,261 s each on 8 vCPUs (AMD EPYC 9755).", "single points in r²SCAN, then r²SCAN+rVV10, then PBEsol, with the search for lower states, in our DFT code, 8 runs (109 atoms): 373 to 630 s each on 8 vCPUs (AMD EPYC 9755).", "single points in HSE06, then DD-PBE0, with the search for lower states, in our DFT code, 8 runs (109 atoms): 36 to 69 s each on one H100.", "relaxations of the film with the guest taken out, in r²SCAN at the searches' cutoff, in our DFT code, 4 runs (108 atoms): 197 to 494 s each on 4 vCPUs (AMD EPYC 9755).", "bands that could complete a lower chain, in r²SCAN at the searches' cutoff, in our DFT code, 3 runs (109 atoms): 60 to 83 s each on one H100."]}